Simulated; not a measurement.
{"property": "core-level binding energies and their shifts (XPS)", "surface": "bare Cu(111)", "species": "SiMe2Cl2 (dichlorodimethylsilane), after a reaction on the surface. It is split into C2H6ClSi (bonded to the surface's Cu) and Cl (bonded to the surface's Cu). Within the adsorbate 1 Si–Cl bond opened.", "structure_from": "r²SCAN+rVV10 in our DFT code relaxed it, after a search with a learned potential. That search was for the whole adsorbate and met this product on the way, so other products may lie lower, and the barrier to it wasn't calculated. In that functional it lies at -1.21 eV from the clean slab and the free adsorbate.", "series": ["Core levels of the products of the adsorption of the methylchlorosilanes on bare Cu(111), changing the number of Cl", "Core levels of the products of the adsorption of SiMe2Cl2 on the close-packed faces of bare metals, changing the metal", "Core levels of the products of the adsorption of SiMe2Cl2 on the metals, nitrides and oxides that meet in selective deposition, changing the surface"], "slab": "The slab was cut from the bulk crystal, with 4 atomic layers. The lowest 2 are held at the bulk's places. Here its cell has 64 Cu, Si, 2 C, 6 H and 2 Cl in all, on 0.88 nm², which makes 1.14 of the added species per nm².", "definition": "A binding energy is the energy that takes one electron out of that atom's core shell, with the other electrons relaxed and the nuclei held, as in the main line of an X-ray photoelectron spectrum (XPS). It counts from the Fermi level. For a shift from a gas, the clean face's work function is added. A shift is this line less the other, so that a positive one is a higher binding energy. Its initial-state part is the change in the depth of the shell's Kohn–Sham level without a hole, and its final-state part is the rest, which is negative where the hole is better screened. Satellites, multiplets and vibrations are left out.", "method": "Plane-wave PAW DFT in VASP 6.6.1, in r²SCAN, RPBE and PBEsol, all on that one structure, with a cutoff of 450 eV, real-space projectors, Gaussian smearing of 0.15 eV, a shifted 4×4 mesh, and the Coulomb kernel cut off across the vacuum. The PAW files are Cu, Si_GW, C, H and Cl_GW. Each energy is the difference of two self-consistent total energies, with and without the hole (ΔSCF). The hole is spherical and has no spin, and the rest of the core is frozen. The runs have no spin. The electron goes to the Fermi level. Our own classical correction, for a charge and its mirror image with the calculated dipole, takes out the repulsion of the hole's periodic images. Charges are Bader's, from critic2, and count the hole's own. They're only a rough guide to a shift, since a hole makes its atom's basin swell, and the border between two atoms of one element moves easily. So a species' gain of Bader electrons overstates what the hole draws from the slab, most of all where its atom is bonded to the surface. A bond here is a distance within about 0.4 Å of the sum of two covalent radii. For H that is 0.3 Å, so a line's fragment may be named without an H that bridges to the surface.", "scale": "The calculation gives only differences, so each functional is made to match one measured line of each element, which no shift depends on: Si 2p3/2 at 107.1 eV in SiH4 gas (our estimate from the 107.3 eV that Ozaki et al., 2016 give for Si 2p, which we take for the doublet's centre); Cl 2p3/2 at 207.39 eV in HCl gas (as given by Beach, 1985); C 1s at 290.84 eV in CH4 gas (as given by Wang and Chong, 2025); Cu 2p3/2 at 932.7 eV from the Fermi level in copper (as given by the X-Ray Data Booklet).", "known_errors": "Our lab check was on faces of metals, clean and with atoms or small molecules. r²SCAN missed 19 measured shifts of the substrate's own top atoms by 0.07 eV on average, or 20% of their mean size (RPBE by 0.06 eV and PBEsol by 0.06 eV), and by 0.1 at most, and had the right sign in 15 of the 15 of 0.2 eV or more. It missed 34 binding energies by 0.20 eV on average, or 0.05% (RPBE by 0.26 eV and PBEsol by 0.27 eV), and by 0.7 at most. In a change of those from one species or surface to another it missed by 0.29 eV, or 23% of the changes' mean size. That met our own marks. It had no case like this one, with such a species on this sort of substrate, so these values' errors may be larger. On the molecules by which we chose the PAW files, r²SCAN's shifts differed on average from those of all-electron PySCF, whose whole core relaxes, by 0.18 eV for Si (7%; 6 molecules; 0.11 eV in the final-state part alone), 0.09 eV for Cl (3%; 7 molecules; 0.03 eV in the final-state part alone), 0.05 eV for C (1%; 10 molecules; 0.03 eV in the final-state part alone) and 0.09 eV for Cu (16%; 3 molecules; 0.10 eV in the final-state part alone). In tests on Al, Cu or Ru, a line moved by 0.02 eV on average and 0.07 at most with the holes twice as far apart, at the same coverage (6 holes, in PBEsol); by 0.01 eV on average and 0.02 at most with a finer k-mesh (6 holes, in PBEsol); by 0.04 eV on average and 0.14 at most with a cutoff of 600 eV and exact projectors (6 holes, in r²SCAN). At the top of a tall species the holes' distance moved one by 0.11 eV. No thicker slab of a metal was tested. No shift of a surface species from a free molecule was checked against measurements, and such a one also has the error of the face's vacuum level. The lines are for this coverage, and include the field of the species in the other cells. In three PBEsol tests outside metals, a quarter of the coverage moved a line by 0.14 to 0.37 eV, or 14 to 27% of the species' change to the vacuum level. A line also depends on its structure: bonds 0.02 Å shorter moved one molecule's Hf 4f by 0.22 eV.", "substrate": {"about": "Its own lines are of a hole in a supercell of 64 atoms of the bulk crystal, at the slab's calculated lattice. The scales' crystals have lattices of their own, so even a pure metal's line can differ a little from the one that sets its scale.", "binding_energy_eV": {"Cu 2p3/2": {"r²SCAN": 932.8, "RPBE": 932.81, "PBEsol": 932.81}}, "clean_face's_work_function_eV": {"r²SCAN": 4.85, "RPBE": 4.61, "PBEsol": 4.92}, "work_function_with_the_species_in_r²SCAN_eV": 4.53}, "lines": [{"line": "Si 2p3/2", "atom": "Si1", "which_is": "Si in C2H6ClSi, bonded to 2 C and Cl, and to 3 Cu of the surface", "atoms_like_it_with_itself": 1, "bond_lengths_ang": {"C": [1.88, 1.88], "Cl": [2.18], "surface Cu": [2.45, 2.5, 2.71]}, "height_over_the_clean_face's_outermost_heavy_atom_ang": 2.1, "binding_energy_eV": {"r²SCAN": 100.34, "RPBE": 100.37, "PBEsol": 100.39}, "shifts": [{"from": "free SiMe2Cl2's Si bonded to 2 C and 2 Cl", "eV": {"r²SCAN": -2.87, "RPBE": -2.92, "PBEsol": -2.66}, "initial-state_part_in_r²SCAN_eV": -0.05, "final-state_part_in_r²SCAN_eV": -2.82}], "in_r²SCAN": {"bader_charge_without_and_with_the_hole_e": [1.95, 1.15], "species'_gain_of_bader_electrons_with_the_hole": 0.91, "correction_for_the_hole's_images_already_included_eV": -0.02}}, {"line": "Cl 2p3/2", "atom": "Cl2", "which_is": "Cl, bonded to 3 Cu of the surface", "atoms_like_it_with_itself": 1, "bond_lengths_ang": {"surface Cu": [2.38, 2.38, 2.39]}, "height_over_the_clean_face's_outermost_heavy_atom_ang": 1.9, "binding_energy_eV": {"r²SCAN": 198.36, "RPBE": 198.41, "PBEsol": 198.43}, "shifts": [{"from": "free SiMe2Cl2's Cl bonded to Si", "eV": {"r²SCAN": -2.61, "RPBE": -2.71, "PBEsol": -2.46}, "initial-state_part_in_r²SCAN_eV": 0.65, "final-state_part_in_r²SCAN_eV": -3.26}], "in_r²SCAN": {"bader_charge_without_and_with_the_hole_e": [-0.57, -0.04], "species'_gain_of_bader_electrons_with_the_hole": 0.54, "correction_for_the_hole's_images_already_included_eV": -0.01}}, {"line": "C 1s", "atom": "C3", "which_is": "C in C2H6ClSi, bonded to 3 H and Si", "atoms_like_it_with_itself": 2, "bond_lengths_ang": {"H": [1.09, 1.09, 1.1], "Si": [1.88]}, "height_over_the_clean_face's_outermost_heavy_atom_ang": 3.1, "binding_energy_eV": {"r²SCAN": 283.68, "RPBE": 283.73, "PBEsol": 283.69}, "shifts": [{"from": "free SiMe2Cl2's C bonded to 3 H and Si", "eV": {"r²SCAN": -1.99, "RPBE": -2.13, "PBEsol": -1.95}, "initial-state_part_in_r²SCAN_eV": 0.26, "final-state_part_in_r²SCAN_eV": -2.25}], "in_r²SCAN": {"bader_charge_without_and_with_the_hole_e": [-0.78, -1.41], "species'_gain_of_bader_electrons_with_the_hole": 0.56, "correction_for_the_hole's_images_already_included_eV": -0.09}}, {"line": "Cl 2p3/2", "atom": "Cl4", "which_is": "Cl in C2H6ClSi, bonded to Si, and to Cu of the surface", "atoms_like_it_with_itself": 1, "bond_lengths_ang": {"Si": [2.18], "surface Cu": [2.54]}, "height_over_the_clean_face's_outermost_heavy_atom_ang": 2.6, "binding_energy_eV": {"r²SCAN": 198.88, "RPBE": 198.9, "PBEsol": 198.86}, "shifts": [{"from": "free SiMe2Cl2's Cl bonded to Si", "eV": {"r²SCAN": -2.09, "RPBE": -2.23, "PBEsol": -2.02}, "initial-state_part_in_r²SCAN_eV": 0.69, "final-state_part_in_r²SCAN_eV": -2.78}], "in_r²SCAN": {"bader_charge_without_and_with_the_hole_e": [-0.73, -0.08], "species'_gain_of_bader_electrons_with_the_hole": 0.57, "correction_for_the_hole's_images_already_included_eV": -0.04}}, {"line": "Cu 2p3/2", "atom": "Cu5", "which_is": "surface Cu bonded to 9 Cu, and to Cl and Si of the species", "atoms_like_it_with_itself": 1, "bond_lengths_ang": {"Cu": "2.51 to 2.58", "species Cl": [2.54], "species Si": [2.71]}, "height_over_the_clean_face's_outermost_heavy_atom_ang": 0.1, "binding_energy_eV": {"r²SCAN": 932.67, "RPBE": 932.66, "PBEsol": 932.67}, "shifts": [{"from": "the substrate's own line", "eV": {"r²SCAN": -0.14, "RPBE": -0.15, "PBEsol": -0.14}, "initial-state_part_in_r²SCAN_eV": -0.16, "final-state_part_in_r²SCAN_eV": 0.02}], "in_r²SCAN": {"bader_charge_without_and_with_the_hole_e": [0.1, 0.61], "correction_for_the_hole's_images_already_included_eV": 0.0}}, {"line": "Cu 2p3/2", "atom": "Cu6", "which_is": "surface Cu bonded to 9 Cu, and to Si of the species", "atoms_like_it_with_itself": 2, "bond_lengths_ang": {"Cu": "2.47 to 2.54", "species Si": [2.5]}, "height_over_the_clean_face's_outermost_heavy_atom_ang": 0.0, "binding_energy_eV": {"r²SCAN": 932.85, "RPBE": 932.85, "PBEsol": 932.85}, "shifts": [{"from": "the substrate's own line", "eV": {"r²SCAN": 0.05, "RPBE": 0.04, "PBEsol": 0.04}, "initial-state_part_in_r²SCAN_eV": 0.04, "final-state_part_in_r²SCAN_eV": 0.01}], "in_r²SCAN": {"bader_charge_without_and_with_the_hole_e": [-0.02, 0.48], "range_of_the_like_atoms'_initial-state_shifts_from_this_one_eV": [0.0, 0.09], "correction_for_the_hole's_images_already_included_eV": 0.0}}, {"line": "Cu 2p3/2", "atom": "Cu7", "which_is": "surface Cu bonded to 9 Cu, and to Cl of the species", "atoms_like_it_with_itself": 3, "bond_lengths_ang": {"Cu": "2.48 to 2.58", "species Cl": [2.39]}, "height_over_the_clean_face's_outermost_heavy_atom_ang": 0.0, "binding_energy_eV": {"r²SCAN": 932.6, "RPBE": 932.6, "PBEsol": 932.6}, "shifts": [{"from": "the substrate's own line", "eV": {"r²SCAN": -0.2, "RPBE": -0.21, "PBEsol": -0.21}, "initial-state_part_in_r²SCAN_eV": -0.33, "final-state_part_in_r²SCAN_eV": 0.13}], "in_r²SCAN": {"bader_charge_without_and_with_the_hole_e": [0.13, 0.64], "correction_for_the_hole's_images_already_included_eV": 0.0}}], "agreement_of_the_functionals": {"shifts_whose_sign_they_agree_on": 6, "shifts_whose_sign_they_disagree_on": 0, "other_shifts_within_0.1_eV_of_zero_in_one_or_more": 1, "their_mean_span": "0.13 eV, or 9% of the shifts' mean size"}, "clean_face's_top_atoms'_binding_energies_in_r²SCAN_eV": ["Cu bonded to 9 Cu, 0.0 Å deep: 932.48", "Cu bonded to 12 Cu, 2.0 Å deep: 932.77"], "structure": {"about": "In Å, with z along the outward normal. The atoms with lines are numbered, and the rest of the species and the slab's nearest atoms follow.", "cell_ang": [[10.07, 0.0, 0.0], [-5.035, 8.721, 0.0], [0.0, 0.0, 21.0]], "atoms": ["Si1 0.00 0.00 0.00", "Cl2 -0.07 4.06 -0.23", "C3 -1.52 0.59 0.94", "Cl4 0.00 -2.12 0.49", "Cu5 -0.05 -1.79 -2.03", "Cu6 -1.30 0.39 -2.10", "Cu7 -0.06 2.55 -2.09", "C 1.49 0.61 0.97", "H 1.34 0.38 2.02", "H 2.42 0.15 0.64", "H 1.59 1.70 0.86", "H -2.44 0.12 0.59", "H -1.62 1.67 0.84", "H -1.38 0.35 2.00", "Cu -1.35 4.79 -2.08", "Cu 1.24 4.79 -2.08", "Cu 1.18 0.40 -2.11", "Cu -2.55 1.11 -4.15", "Cu -0.05 1.15 -4.16", "Cu -1.29 -1.07 -4.15", "Cu -1.30 3.30 -4.14", "Cu -1.31 -3.97 -2.15", "Cu -2.58 -1.77 -2.16", "Cu 1.19 -3.98 -2.15", "Cu 1.21 3.30 -4.14", "Cu 2.47 -1.76 -2.16", "Cu -3.83 0.40 -2.14", "Cu -2.61 2.57 -2.16", "Cu -0.05 -3.22 -4.15", "Cu 2.50 2.57 -2.16", "Cu 1.20 -1.07 -4.16", "Cu 3.72 0.40 -2.14", "Cu -5.09 -1.74 -2.15", "Cu 2.45 1.11 -4.15", "Cu -3.82 -1.06 -4.17", "Cu -5.08 -3.25 -4.14"]}, "run_times": ["the ground state of a slab in VASP, in PBEsol and then RPBE and then r²SCAN (75 atoms): 2,548 s on 16 vCPUs (AMD EPYC).", "a core hole of a slab in VASP, in PBEsol and then RPBE and then r²SCAN, 7 runs (75 atoms): 1,800 to 2,667 s each on 16 vCPUs (AMD EPYC, Intel Xeon)."]}